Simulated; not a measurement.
{"material": "amorphous Mg₁O₀.₇₃N₀.₁₈ on monolayer WSe₂", "family": "amorphous insulators on monolayer channels", "design": {"channel": "WSe2", "host": "Mg", "guest": null, "share": 0.3, "nitrogen": 0.2}, "what": "one periodic stack of amorphous Mg₁O₀.₇₃N₀.₁₈ and monolayer WSe₂, with two interfaces", "formula": "Mg84W12H8N16O64Se24", "method": "A stack is periodic, with one perfect trigonal prismatic sheet of 12 formula units between the two faces of a film of the insulator. The film was melted and quenched alone by the learned potential PET-MAD, with every mass set to 25 u, and four hydrogens on each face, which extra anions balance (two H₂O in an oxide). Restraints kept it within 21 Å, the anions apart, and each hydrogen on an anion near its face. That potential, with D3's dispersion, laid the sheet on the film and set the stack's height. Then r²SCAN+rVV10 relaxed its atoms for up to about eight steps at Γ, and r²SCAN at one other k-point lined up the sheet and the film's middle by the potentials at their atoms. The insulator's edges are medians over 6 cells of the glass alone, which PET-MAD quenched and r²SCAN relaxed. They are from PBE0 with 1/ε∞ of exact exchange, in one snapshot of PET-MAD's zero-point and 300 K vibrations. The sheet is cut from the 2H crystal, as r²SCAN+rVV10 relaxes that. Its edges are the free sheet's in HSE06, each moved as spin–orbit coupling moves r²SCAN's. The code is our DFT code, but for the crystal, the spin–orbit shifts and the glass's ε∞, which are VASP's.", "check_against_measurements": {"summary": "This method failed its check, against 20 barriers for holes by photoemission on MoS₂ and WS₂ of one or more layers. A change of insulator was 1.31 eV off (root mean square), where 0.5 was allowed and predicting no change gives 1.28. The values were 1.0 eV off, and the worst, one each of TiO₂ and ZnO, 2.5 eV. Three changes of channel on silica were 0.95 eV off, against 0.57. Six conduction edges by internal photoemission were from 0.4 eV too low to 1.4 eV too high. These figures are from before hydrogen was tethered to the anions in the melt. The channel's gap, which the barrier for electrons subtracts, is unchecked, as are the density, the permittivity and the bonds.", "properties": {}}, "caveats": ["The barriers rest on the dipoles of the film's faces, which the potential and the assumed amount of hydrogen set, and the standard errors leave that out. The potential feels no long-range field, and nothing keeps a film unpolarised. So a stack's barriers are for the film's middle, between faces whose own can differ by 2 eV. An insulator that is grown on a sheet may meet it quite differently, and its screening of the sheet's gap isn't included.", "A stack has a gap if r²SCAN gives it over 0.3 eV at its one k-point. The others are averaged in, and the mean is unsound if they are the majority.", "By our own rule, a cell is partly crystallised if its cations' strongest Bragg peak is over half a perfect crystal's. Glassy ones have 0.15 to 0.4 of it, and some lie between.", "The hybrid's gaps of these glasses can miss those of real films by about 2 eV either way. Silica's is 9.9 eV against a measured 8.9 (Afanas'ev and Stesmans, 2000).", "The quick quench leaves defects in some films, such as molecules of water, or silicon with under four anions."], "this_stack": {"electron_barrier_ev": 1.211, "hole_barrier_ev": 0.845, "r2scan_gap_at_one_k_point_ev": 0.596}, "mean_of_all_stacks": {"electron_barrier_ev": 1.751, "hole_barrier_ev": 0.305, "percent_with_a_gap": 93.75}, "partly_crystallised": false, "strongest_bragg_peak_of_the_cations": 0.146, "closest_pair_across_without_hydrogen": {"atoms": "Se–Mg", "angstrom": 2.67}, "hydrogens_on_no_anion": 0, "quench_ps": 15.0, "structure_from_learned_potential": {"lattice_angstrom": [[11.424, 0.0, 0.0], [-5.712, 9.894, 0.0], [0.0, 0.0, 26.617]], "sites_fractional": [["W", 0.1769, 0.6417, 0.0546], ["Se", 0.8445, 0.3098, 0.9932], ["Se", 0.8442, 0.3125, 0.1188], ["W", 0.3443, 0.9772, 0.0553], ["Se", 0.0108, 0.6445, 0.9924], ["Se", 0.011, 0.6421, 0.1166], ["W", 0.1781, 0.1431, 0.0564], ["Se", 0.8442, 0.8119, 0.994], ["Se", 0.8445, 0.8077, 0.1198], ["W", 0.3435, 0.4778, 0.0558], ["Se", 0.0102, 0.1417, 0.9953], ["Se", 0.0129, 0.1456, 0.1197], ["W", 0.5103, 0.8079, 0.0561], ["Se", 0.177, 0.4752, 0.9929], ["Se", 0.1777, 0.4781, 0.1186], ["W", 0.5125, 0.3113, 0.0549], ["Se", 0.1775, 0.9775, 0.9931], ["Se", 0.1787, 0.9763, 0.1185], ["W", 0.6783, 0.6436, 0.0563], ["Se", 0.3429, 0.3096, 0.9933], ["Se", 0.3475, 0.3132, 0.1166], ["W", 0.846, 0.9762, 0.0583], ["Se", 0.5112, 0.6415, 0.9943], ["Se", 0.5107, 0.6428, 0.119], ["W", 0.678, 0.1469, 0.0563], ["Se", 0.3454, 0.8102, 0.9929], ["Se", 0.3423, 0.8074, 0.1164], ["W", 0.8434, 0.4765, 0.0549], ["Se", 0.5114, 0.1435, 0.9927], ["Se", 0.5098, 0.1448, 0.1179], ["W", 0.0111, 0.8111, 0.0558], ["Se", 0.6781, 0.4783, 0.9923], ["Se", 0.6779, 0.4762, 0.1181], ["W", 0.0109, 0.3112, 0.0565], ["Se", 0.6811, 0.9791, 0.9968], ["Se", 0.6756, 0.977, 0.1186], ["O", 0.6356, 0.448, 0.4952], ["O", 0.5924, 0.4035, 0.6029], ["O", 0.4346, 0.0296, 0.7792], ["Mg", 0.1156, 0.1125, 0.7468], ["Mg", 0.493, 0.5142, 0.4953], ["Mg", 0.8471, 0.2477, 0.5806], ["N", 0.8073, 0.0332, 0.4744], ["Mg", 0.7408, 0.5026, 0.8381], ["Mg", 0.2105, 0.5795, 0.6614], ["O", 0.3036, 0.2748, 0.735], ["Mg", 0.5986, 0.2482, 0.6366], ["Mg", 0.3233, 0.2326, 0.4473], ["O", 0.2116, 0.6208, 0.5879], ["O", 0.7982, 0.5313, 0.7033], ["Mg", 0.3829, 0.4771, 0.369], ["O", 0.5504, 0.8537, 0.2852], ["O", 0.2196, 0.9923, 0.715], ["N", 0.9334, 0.6276, 0.5545], ["Mg", 0.6485, 0.7751, 0.8327], ["Mg", 0.1516, 0.2863, 0.531], ["Mg", 0.7381, 0.9978, 0.8968], ["O", 0.224, 0.508, 0.3753], ["Mg", 0.3685, 0.81, 0.5821], ["O", 0.7475, 0.1173, 0.238], ["Mg", 0.2029, 0.3809, 0.7255], ["N", 0.783, 0.2379, 0.7662], ["O", 0.2769, 0.2957, 0.3386], ["Mg", 0.001, 0.6556, 0.3243], ["Mg", 0.8757, 0.2461, 0.4778], ["Mg", 0.8746, 0.7602, 0.5962], ["O", 0.3197, 0.4742, 0.6593], ["O", 0.9651, 0.4657, 0.3099], ["Mg", 0.6027, 0.1872, 0.8118], ["Mg", 0.5244, 0.6391, 0.2732], ["O", 0.0401, 0.2539, 0.2832], ["O", 0.8967, 0.837, 0.7358], ["Mg", 0.7137, 0.8201, 0.4734], ["Mg", 0.7552, 0.6501, 0.7452], ["Mg", 0.4239, 0.9979, 0.4413], ["Mg", 0.1761, 0.8309, 0.2479], ["N", 0.0213, 0.2843, 0.8805], ["O", 0.0708, 0.107, 0.561], ["O", 0.1611, 0.5526, 0.808], ["Mg", 0.7549, 0.7623, 0.3704], ["N", 0.823, 0.9604, 0.8362], ["O", 0.0773, 0.7423, 0.7785], ["O", 0.5271, 0.2834, 0.6964], ["O", 0.204, 0.7227, 0.2982], ["O", 0.306, 0.0571, 0.4045], ["Mg", 0.9048, 0.2339, 0.6991], ["O", 0.2026, 0.5889, 0.4738], ["O", 0.8714, 0.7309, 0.323], ["Mg", 0.3484, 0.5499, 0.5893], ["Mg", 0.0447, 0.8139, 0.7054], ["Mg", 0.3403, 0.0933, 0.2493], ["O", 0.7457, 0.6687, 0.8189], ["Mg", 0.4148, 0.2943, 0.5645], ["O", 0.0797, 0.2611, 0.7825], ["O", 0.5969, 0.3581, 0.7979], ["Mg", 0.1902, 0.4036, 0.8367], ["Mg", 0.5088, 0.6923, 0.6817], ["O", 0.8929, 0.9466, 0.2626], ["Mg", 0.9942, 0.0717, 0.444], ["Mg", 0.0746, 0.6423, 0.8405], ["O", 0.4585, 0.9151, 0.5163], ["N", 0.7057, 0.4185, 0.3692], ["O", 0.7284, 0.9171, 0.3667], ["Mg", 0.6511, 0.0375, 0.6422], ["O", 0.9857, 0.7217, 0.2324], ["Mg", 0.2842, 0.0049, 0.6431], ["Mg", 0.4029, 0.7458, 0.4739], ["Mg", 0.8841, 0.01, 0.5417], ["N", 0.3881, 0.1586, 0.5081], ["Mg", 0.9839, 0.3765, 0.7815], ["O", 0.7236, 0.2418, 0.5262], ["O", 0.7225, 0.7344, 0.6385], ["N", 0.6606, 0.1074, 0.8668], ["O", 0.342, 0.7067, 0.719], ["O", 0.0456, 0.0372, 0.3765], ["Mg", 0.2808, 0.8803, 0.3487], ["O", 0.6592, 0.5989, 0.2512], ["Mg", 0.0334, 0.1185, 0.2355], ["Mg", 0.4715, 0.4273, 0.7712], ["Mg", 0.8175, 0.9078, 0.688], ["O", 0.2487, 0.9017, 0.577], ["N", 0.326, 0.5544, 0.2642], ["Mg", 0.0938, 0.7378, 0.6025], ["Mg", 0.7446, 0.4605, 0.552], ["Mg", 0.4804, 0.919, 0.8558], ["Mg", 0.8798, 0.2762, 0.2826], ["O", 0.8046, 0.813, 0.5392], ["O", 0.9835, 0.1023, 0.686], ["Mg", 0.9201, 0.8604, 0.8101], ["O", 0.0073, 0.3402, 0.5345], ["Mg", 0.6997, 0.3455, 0.7326], ["N", 0.9482, 0.2788, 0.407], ["Mg", 0.1389, 0.4081, 0.4371], ["Mg", 0.9257, 0.4811, 0.6712], ["Mg", 0.5568, 0.0422, 0.2748], ["O", 0.6117, 0.1413, 0.43], ["Mg", 0.8993, 0.7381, 0.4937], ["Mg", 0.293, 0.1355, 0.3413], ["Mg", 0.6504, 0.5038, 0.4236], ["Mg", 0.75, 0.9796, 0.2946], ["O", 0.446, 0.4281, 0.4298], ["N", 0.2348, 0.1858, 0.2293], ["N", 0.0598, 0.4381, 0.7083], ["Mg", 0.5968, 0.214, 0.3606], ["Mg", 0.1755, 0.0166, 0.5326], ["N", 0.1194, 0.0235, 0.8165], ["Mg", 0.6557, 0.0341, 0.5145], ["O", 0.7668, 0.7045, 0.4376], ["N", 0.7845, 0.267, 0.6483], ["Mg", 0.1644, 0.5267, 0.3062], ["Mg", 0.8329, 0.7525, 0.2475], ["Mg", 0.3609, 0.6483, 0.7889], ["O", 0.5353, 0.7037, 0.505], ["Mg", 0.8648, 0.3806, 0.3722], ["O", 0.3469, 0.4156, 0.5455], ["Mg", 0.0922, 0.0821, 0.6318], ["O", 0.4561, 0.1277, 0.3094], ["Mg", 0.0088, 0.1254, 0.8402], ["Mg", 0.3869, 0.3358, 0.6686], ["Mg", 0.527, 0.7997, 0.3585], ["Mg", 0.6437, 0.7898, 0.5783], ["O", 0.5672, 0.5682, 0.7174], ["O", 0.2972, 0.1791, 0.6226], ["Mg", 0.0802, 0.2341, 0.3559], ["O", 0.4752, 0.7368, 0.612], ["Mg", 0.2254, 0.9248, 0.7935], ["Mg", 0.8428, 0.2957, 0.877], ["Mg", 0.7531, 0.087, 0.3986], ["O", 0.2665, 0.8343, 0.8609], ["Mg", 0.1395, 0.6369, 0.7405], ["N", 0.3758, 0.9381, 0.2279], ["O", 0.4847, 0.0461, 0.6242], ["Mg", 0.3866, 0.1511, 0.7388], ["Mg", 0.2579, 0.3526, 0.2682], ["O", 0.7382, 0.0159, 0.5812], ["O", 0.8933, 0.4839, 0.8559], ["O", 0.0904, 0.6785, 0.6717], ["O", 0.6416, 0.9156, 0.6974], ["Mg", 0.5936, 0.2608, 0.4804], ["O", 0.1032, 0.7533, 0.3872], ["Mg", 0.7476, 0.0629, 0.799], ["Mg", 0.6892, 0.5332, 0.3146], ["O", 0.5638, 0.6324, 0.3479], ["Mg", 0.2084, 0.6627, 0.4056], ["O", 0.1594, 0.249, 0.4594], ["Mg", 0.6618, 0.5393, 0.6585], ["Mg", 0.0041, 0.9291, 0.3164], ["Mg", 0.365, 0.7503, 0.256], ["O", 0.1854, 0.9612, 0.3003], ["Mg", 0.1117, 0.9187, 0.4133], ["O", 0.7234, 0.1538, 0.3289], ["N", 0.3979, 0.8294, 0.4029], ["Mg", 0.4243, 0.0438, 0.5532], ["O", 0.566, 0.8142, 0.8946], ["O", 0.5196, 0.8262, 0.8003], ["O", 0.044, 0.928, 0.4778], ["O", 0.0394, 0.8832, 0.6325], ["Mg", 0.4854, 0.8994, 0.7393], ["Mg", 0.0798, 0.5435, 0.5319], ["O", 0.3715, 0.4936, 0.8085], ["H", 0.7464, 0.0957, 0.2029], ["H", 0.9638, 0.6528, 0.2074], ["H", 0.4037, 0.9458, 0.1912], ["H", 0.262, 0.2166, 0.1931], ["H", 0.0417, 0.2972, 0.9179], ["H", 0.2532, 0.8701, 0.8918], ["H", 0.5307, 0.7575, 0.9237], ["H", 0.1822, 0.0732, 0.8461]]}, "structure_after_r2scan": {"lattice_angstrom": [[11.424, 0.0, 0.0], [-5.712, 9.894, 0.0], [0.0, 0.0, 26.617]], "sites_fractional": [["W", 0.2072, 0.6345, 0.0535], ["Se", 0.8726, 0.303, 0.9905], ["Se", 0.8746, 0.3045, 0.1159], ["W", 0.3767, 0.9721, 0.0535], ["Se", 0.0418, 0.6366, 0.9902], ["Se", 0.0412, 0.6357, 0.1157], ["W", 0.2075, 0.1364, 0.0532], ["Se", 0.8748, 0.8032, 0.9903], ["Se", 0.8742, 0.8026, 0.1163], ["W", 0.3741, 0.4707, 0.0533], ["Se", 0.0413, 0.136, 0.9903], ["Se", 0.0409, 0.137, 0.1162], ["W", 0.54, 0.8006, 0.0535], ["Se", 0.208, 0.4699, 0.9901], ["Se", 0.2076, 0.4688, 0.1169], ["W", 0.5429, 0.3017, 0.0524], ["Se", 0.2086, 0.9701, 0.9905], ["Se", 0.2076, 0.9703, 0.1159], ["W", 0.7078, 0.6368, 0.0534], ["Se", 0.3745, 0.303, 0.9903], ["Se", 0.3778, 0.3045, 0.1144], ["W", 0.8765, 0.9698, 0.0537], ["Se", 0.5409, 0.6345, 0.9909], ["Se", 0.5407, 0.6355, 0.1169], ["W", 0.7055, 0.1382, 0.0535], ["Se", 0.3734, 0.8031, 0.9911], ["Se", 0.3743, 0.8013, 0.1159], ["W", 0.8742, 0.4705, 0.0528], ["Se", 0.5416, 0.1354, 0.9888], ["Se", 0.5416, 0.1381, 0.1169], ["W", 0.0412, 0.8028, 0.0533], ["Se", 0.7082, 0.4707, 0.9897], ["Se", 0.7077, 0.4696, 0.1159], ["W", 0.0412, 0.3033, 0.053], ["Se", 0.7091, 0.9711, 0.9929], ["Se", 0.7074, 0.9697, 0.1158], ["O", 0.6406, 0.4526, 0.4951], ["O", 0.5879, 0.4024, 0.6052], ["O", 0.4287, 0.0229, 0.7827], ["Mg", 0.1211, 0.1066, 0.7516], ["Mg", 0.4898, 0.5118, 0.4938], ["Mg", 0.8471, 0.2494, 0.5829], ["N", 0.796, 0.0311, 0.4768], ["Mg", 0.736, 0.5024, 0.8397], ["Mg", 0.1968, 0.5679, 0.6598], ["O", 0.3053, 0.2751, 0.7379], ["Mg", 0.591, 0.243, 0.6383], ["Mg", 0.317, 0.2298, 0.4487], ["O", 0.2146, 0.627, 0.5878], ["O", 0.7955, 0.5313, 0.7054], ["Mg", 0.3762, 0.4771, 0.3695], ["O", 0.5409, 0.8639, 0.2831], ["O", 0.2151, 0.9915, 0.7198], ["N", 0.9302, 0.6272, 0.5579], ["Mg", 0.6296, 0.7606, 0.8345], ["Mg", 0.1485, 0.2888, 0.5316], ["Mg", 0.7211, 0.9952, 0.893], ["O", 0.2207, 0.515, 0.375], ["Mg", 0.3763, 0.8195, 0.5894], ["O", 0.7326, 0.1268, 0.2365], ["Mg", 0.1677, 0.3404, 0.7143], ["N", 0.7835, 0.2393, 0.776], ["O", 0.2668, 0.3023, 0.3345], ["Mg", 0.9327, 0.6201, 0.3437], ["Mg", 0.866, 0.2454, 0.4798], ["Mg", 0.8812, 0.7669, 0.5985], ["O", 0.3098, 0.4663, 0.6569], ["O", 0.9648, 0.4692, 0.3112], ["Mg", 0.5929, 0.1834, 0.8152], ["Mg", 0.5129, 0.648, 0.2699], ["O", 0.0279, 0.2534, 0.2794], ["O", 0.8951, 0.8383, 0.7383], ["Mg", 0.7026, 0.8169, 0.4774], ["Mg", 0.7485, 0.6507, 0.7451], ["Mg", 0.418, 0.0112, 0.4385], ["Mg", 0.1602, 0.8308, 0.2522], ["N", 0.0182, 0.2903, 0.877], ["O", 0.073, 0.1112, 0.5626], ["O", 0.1627, 0.5502, 0.8079], ["Mg", 0.7407, 0.7705, 0.3714], ["N", 0.8076, 0.956, 0.8351], ["O", 0.076, 0.7365, 0.778], ["O", 0.5273, 0.2722, 0.6998], ["O", 0.216, 0.7399, 0.2995], ["O", 0.291, 0.0591, 0.4037], ["Mg", 0.8841, 0.2286, 0.7029], ["O", 0.1926, 0.5888, 0.4739], ["O", 0.8542, 0.7371, 0.3222], ["Mg", 0.3511, 0.5574, 0.5853], ["Mg", 0.0415, 0.8098, 0.7086], ["Mg", 0.3251, 0.0998, 0.2475], ["O", 0.7353, 0.6644, 0.8188], ["Mg", 0.4067, 0.2928, 0.5673], ["O", 0.087, 0.2593, 0.7832], ["O", 0.59, 0.355, 0.8008], ["Mg", 0.1996, 0.4032, 0.8365], ["Mg", 0.4678, 0.6452, 0.683], ["O", 0.8826, 0.9521, 0.2615], ["Mg", 0.9794, 0.0974, 0.4388], ["Mg", 0.0711, 0.6372, 0.8407], ["O", 0.4597, 0.9138, 0.5222], ["N", 0.7309, 0.4492, 0.3642], ["O", 0.711, 0.9226, 0.3651], ["Mg", 0.6563, 0.0463, 0.6452], ["O", 0.9814, 0.7461, 0.2228], ["Mg", 0.2726, 0.0003, 0.6462], ["Mg", 0.3934, 0.7509, 0.4767], ["Mg", 0.8883, 0.0079, 0.5406], ["N", 0.3843, 0.1585, 0.5094], ["Mg", 0.9924, 0.3709, 0.7833], ["O", 0.7157, 0.2354, 0.5286], ["O", 0.7333, 0.7417, 0.6435], ["N", 0.6393, 0.1076, 0.8746], ["O", 0.3408, 0.7003, 0.7186], ["O", 0.0308, 0.0405, 0.3763], ["Mg", 0.2602, 0.8799, 0.3511], ["O", 0.6482, 0.6081, 0.2472], ["Mg", 0.0261, 0.1187, 0.2336], ["Mg", 0.4653, 0.4257, 0.7765], ["Mg", 0.8283, 0.9197, 0.6906], ["O", 0.2452, 0.9039, 0.5792], ["N", 0.3147, 0.5633, 0.2578], ["Mg", 0.0959, 0.736, 0.6032], ["Mg", 0.7419, 0.4612, 0.5541], ["Mg", 0.4664, 0.9184, 0.8541], ["Mg", 0.8757, 0.2875, 0.2772], ["O", 0.7979, 0.8092, 0.5419], ["O", 0.0012, 0.121, 0.6895], ["Mg", 0.907, 0.8572, 0.8127], ["O", 0.0028, 0.3416, 0.5356], ["Mg", 0.6992, 0.3458, 0.7368], ["N", 0.9428, 0.2665, 0.4087], ["Mg", 0.1337, 0.41, 0.4366], ["Mg", 0.9187, 0.4797, 0.6715], ["Mg", 0.5428, 0.051, 0.2713], ["O", 0.604, 0.1615, 0.4253], ["Mg", 0.8908, 0.7352, 0.4955], ["Mg", 0.2871, 0.1443, 0.3407], ["Mg", 0.6562, 0.507, 0.4232], ["Mg", 0.7413, 0.9894, 0.2934], ["O", 0.4483, 0.4225, 0.4274], ["N", 0.2258, 0.1956, 0.2241], ["N", 0.0494, 0.4302, 0.7083], ["Mg", 0.599, 0.2397, 0.3561], ["Mg", 0.1723, 0.0146, 0.5339], ["N", 0.1076, 0.014, 0.8214], ["Mg", 0.6537, 0.0296, 0.5224], ["O", 0.7581, 0.708, 0.4377], ["N", 0.7781, 0.2676, 0.6493], ["Mg", 0.1641, 0.5465, 0.306], ["Mg", 0.8248, 0.759, 0.2462], ["Mg", 0.3586, 0.6478, 0.7902], ["O", 0.5208, 0.6964, 0.5057], ["Mg", 0.8593, 0.36, 0.3692], ["O", 0.3443, 0.4148, 0.5446], ["Mg", 0.0974, 0.0908, 0.6332], ["O", 0.4541, 0.15, 0.3061], ["Mg", 0.9955, 0.1242, 0.8397], ["Mg", 0.3994, 0.34, 0.6733], ["Mg", 0.5095, 0.8062, 0.3568], ["Mg", 0.6516, 0.7969, 0.5866], ["O", 0.5547, 0.5498, 0.7155], ["O", 0.3013, 0.1815, 0.6268], ["Mg", 0.0706, 0.2379, 0.3513], ["O", 0.4783, 0.7353, 0.6176], ["Mg", 0.2154, 0.9191, 0.7968], ["Mg", 0.8325, 0.2893, 0.8662], ["Mg", 0.7341, 0.0864, 0.3995], ["O", 0.2547, 0.8266, 0.8625], ["Mg", 0.1357, 0.6293, 0.7407], ["N", 0.3601, 0.945, 0.2249], ["O", 0.48, 0.0335, 0.627], ["Mg", 0.3854, 0.1481, 0.742], ["Mg", 0.2461, 0.3612, 0.2641], ["O", 0.7437, 0.0141, 0.5864], ["O", 0.8892, 0.4877, 0.8585], ["O", 0.0892, 0.6766, 0.6722], ["O", 0.6775, 0.9693, 0.7091], ["Mg", 0.5876, 0.2611, 0.4837], ["O", 0.0836, 0.7518, 0.3889], ["Mg", 0.7269, 0.0332, 0.7852], ["Mg", 0.6686, 0.5456, 0.3129], ["O", 0.5528, 0.6337, 0.3446], ["Mg", 0.1987, 0.667, 0.4068], ["O", 0.1584, 0.254, 0.4602], ["Mg", 0.6683, 0.544, 0.658], ["Mg", 0.9925, 0.9322, 0.3165], ["Mg", 0.3587, 0.7631, 0.2514], ["O", 0.1764, 0.9722, 0.3], ["Mg", 0.0952, 0.9229, 0.4154], ["O", 0.727, 0.1753, 0.329], ["N", 0.3867, 0.8369, 0.405], ["Mg", 0.4194, 0.042, 0.5546], ["O", 0.5488, 0.8101, 0.8933], ["O", 0.517, 0.8306, 0.7984], ["O", 0.0373, 0.9219, 0.4822], ["O", 0.0435, 0.8916, 0.6359], ["Mg", 0.476, 0.8969, 0.7373], ["Mg", 0.0753, 0.5453, 0.5331], ["O", 0.3946, 0.5147, 0.8187], ["H", 0.7329, 0.1042, 0.2016], ["H", 0.9557, 0.6641, 0.2045], ["H", 0.3833, 0.9554, 0.1877], ["H", 0.2581, 0.2289, 0.1887], ["H", 0.0303, 0.3165, 0.914], ["H", 0.2405, 0.8607, 0.8937], ["H", 0.5074, 0.7535, 0.922], ["H", 0.1579, 0.0553, 0.8544]]}, "definitions": "The barrier for holes is the channel's valence edge less the insulator's, and that for electrons is the insulator's conduction edge less the channel's. By our own rule, the glass's valence edge passes over one filled level for every 20 anions, which in oxides usually puts it 0.2 to 0.7 eV under the highest, and with nitrogen can put it further. Its conduction edge passes over up to as many empty levels that are spread over fewer than ten atoms.", "run_times": ["r²SCAN and HSE06 on the channel in our DFT code, 2 runs (3 to 12 atoms): 24 to 45 s each on 16 vCPUs (AMD EPYC, Intel Xeon).", "melt, quench and vibrations of the glass with PET-MAD, 6 runs (136 atoms): 2,658 to 3,147 s each on 4 vCPUs (AMD EPYC).", "r²SCAN relaxation of the glass in our DFT code, 6 runs (136 atoms): 67 to 724 s each on 16 vCPUs (AMD EPYC, Intel Xeon).", "levels of the glass in our DFT code, once with HSE06 and twice with dielectric-dependent PBE0, 6 runs (136 atoms): 313 to 885 s each on 16 vCPUs (AMD EPYC, Intel Xeon).", "melt and quench of the film with PET-MAD, 16 runs (172 atoms): 2,345 to 2,972 s each on 4 vCPUs (AMD EPYC).", "relaxation of the sheet on the film with PET-MAD and D3, 16 runs (208 atoms): 515 to 872 s each on 4 vCPUs (AMD EPYC).", "r²SCAN+rVV10 relaxation of the stack in our DFT code, 16 runs (208 atoms): 94 to 367 s each on 16 vCPUs (AMD EPYC, Intel Xeon)."]}